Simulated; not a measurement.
{"formula": "Ag(BF4)2", "space_group": "C2/m", "property": "relaxed structure and formation energy", "method": {"name": "r²SCAN+rVV10", "program": "dft", "known_error": "On crystals of molecules or chains in our tests, it missed measured formation enthalpies by 0.07 eV per atom and volumes by 3% on average; but in 131 F-rich crystals, r²SCAN+rVV10, mostly without a U, made every volume smaller than the measured one, by 6% on average. Its competing phases and elements may have used any of our builds. Put on one zero, their energies agreed within 0.13 meV per atom in nine of ten, but about one magnetic run in fifty ended in another state."}, "notes": ["A learned potential took the relaxation's first steps, and DFT finished it. No distortion of lower symmetry was looked for, except any that an order of spins or orbitals brings, so the crystal may be unstable against one.", "The hull is built from a list of measured and predicted phases of these elements, in the same method. Most of those were relaxed by a learned potential and then loosely by DFT, which in a few left the potential's cell as it was.", "In our tests the cohesive energies of 22 transition metals missed by 0.4 eV per atom on average, and a compound carries its elements' errors in proportion.", "A label such as F1 counts that element's sites, in the structure's order.", "The formation energy is relative to fcc Ag, α-rhombohedral B and F₂ molecules.", "Our list of phases has no other structure of this formula, so none was compared.", "Its gap is called direct or indirect in the zone of the magnetic cell, which is twice as large as the crystal's primitive cell and folds its bands.", "Without a U, the gap in r²SCAN+rVV10 of a compound with moments on an open d shell can be several times too narrow.", "r²SCAN+rVV10 can choose the wrong magnetic order, or give one to a crystal that really has none."], "structure": {"cell": {"a": 9.684, "b": 5.398, "c": 5.094, "beta": 109.8}, "sites": [["Ag", "2a", 0, 0, 0], ["B", "4i", 0.2007, 0, 0.6811], ["F", "4i", 0.1706, 0, 0.379], ["F", "4i", 0.3496, 0, 0.7976], ["F", "8j", 0.1333, 0.2069, 0.7497]], "relaxed_in": "r²SCAN+rVV10", "before_relaxation": {"source": "a calculated one from the Alexandria database", "space_group": "C2/m", "cell": {"a": 10.267, "b": 5.895, "c": 5.071, "beta": 108.25}, "sites": [["Ag", "2a", 0, 0, 0], ["B", "4i", 0.1957, 0, 0.6742], ["F", "4i", 0.1697, 0, 0.3682], ["F", "4i", 0.3357, 0, 0.7863], ["F", "8j", 0.1311, 0.1922, 0.7447]]}}, "values": {"formation_energy_eV_per_atom": -2.56, "energy_above_hull_meV_per_atom": 27, "cohesive_energy_eV_per_atom": 4.64, "band_gap_eV": 0.95, "gap_is_direct": false, "least_direct_gap_eV": 0.97, "density_g_per_cm3": 3.73, "volume_Å3_per_atom": 11.39, "magnetic_order": "antiferromagnetic", "kind_of_order_is_decided_in_this_method": true, "net_moment_μB_per_formula_unit": 0.0, "dimensions_of_bonding": 1, "is_polar": false, "nearest_neighbours_Å": {"B–F": 1.36, "Ag–F": 2.07}, "neighbours": {"Ag": "6 F (2 at 2.07 and 4 at 2.38 Å, the nearest two 180° apart)", "B": "4 F (1 at 1.36, 2 at 1.40 and 1 at 1.47 Å)", "F1": "1 B at 1.47 Å and 1 Ag at 2.07 Å (B–F–Ag 142°)", "F2": "1 B at 1.36 Å", "F3": "1 B at 1.40 Å and 1 Ag at 2.38 Å (B–F–Ag 98°)"}, "lowest_mixture_of_other_formulas": [{"formula": "Ag(BF4)F", "space_group": "P4/n", "share_of_atoms": 0.636, "formation_energy_eV_per_atom": -2.343, "structure_is_from": "the Materials Project"}, {"formula": "BF3", "space_group": "P2_1/c", "share_of_atoms": 0.364, "formation_energy_eV_per_atom": -3.015, "structure_is_from": "the Materials Project"}], "energy_above_that_mixture_meV_per_atom": 27}, "notes_on_the_results": {"notes": ["Through its 6 F, Ag shares edges with 2 B, and corners with 2 B. Through its 4 F, B shares an edge with 1 Ag, and a corner with 1 Ag.", "The strongest bonds, judged by their lengths, form chains, and the shortest contact between those is F–F at 2.72 Å."]}, "run_times": {"relaxation_and_ground_state": ["The learned potential PET-MAD, first guess at the structure, which DFT may not use (11 atoms): 13 s on 4 vCPUs (AMD EPYC).", "r²SCAN+rVV10 single point, 2 runs (11 atoms): 9 s (144 k-points, light settings) and 12 s (64 k-points, spin-polarised) on 4 vCPUs (AMD EPYC).", "r²SCAN+rVV10 single point, 17 runs (spin-polarised): from 3 s (11 atoms, 144 k-points, light settings) to 12 s (22 atoms, 108 k-points, light settings) on 16 vCPUs (AMD EPYC), summing to 2.0 min.", "r²SCAN+rVV10 relaxation, 7 runs (spin-polarised): from 9 s (11 atoms, 144 k-points, 2 steps) to 18 s (11 atoms, 135 k-points, 10 steps) on 16 vCPUs (AMD EPYC), summing to 90 s.", "r²SCAN+rVV10 single point with band energies, 2 runs (22 atoms, 162 k-points, spin-polarised): 17 s (bands at 37 k-points) and 31 s (bands at 161 k-points) on 16 vCPUs (AMD EPYC).", "Together these used 72 vCPU-minutes."]}}